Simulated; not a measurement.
{"series": "desorption of a radical, as the crystal changes (reaction: Cl* → Cl(g); face: (0001); cover of the other sites: H; other atom's group: H)", "what_changes": "the crystal", "about": "These values are gathered from the members' own records, and the series may have further members that aren't given here. A pair of members is compared in the methods that have both. The methods disagree on it if two put it in opposite orders, each by more than any stated margin, and it's otherwise too close to tell if one is within that margin. Signs are counted likewise. A percentage is null where the mean size is within the margin. Agreement between methods doesn't show that they're right.", "quantities": [{"quantity": "the desorption energy, in eV", "methods_and_checks": ["Plane-wave PAW DFT on slabs in the DFT code, with no zero-point terms. A learned potential proposed the structures, r²SCAN+rVV10 converged them, and any other method is a single point on those. Too few measurements were found to check this sort of step. Against the measured barrier to methyl's desorption from GaAs(001), whose face and coverage needn't be ours, r²SCAN+rVV10 was 0.37 eV too low (19% of its size). On the same structures the error was 0.26 eV (13%) in HSE06-D3(BJ), 0.36 eV (18%) in rev-vdW-DF2, 0.74 eV (38%) in RPBE. RPBE has no dispersion term, so can put a state that dispersion binds, as it does a large adsorbed molecule, far too high. The methods' agreement is therefore also counted without it."], "members": [{"member": "4H-SiC, at a surface Si atom", "r²SCAN+rVV10": 4.87, "HSE06-D3(BJ)": 4.96, "rev-vdW-DF2": 4.8, "RPBE": 4.27, "ωB97M-V": 5.12}, {"member": "AlN, at a surface Al atom, with one top atom in four uncovered", "r²SCAN+rVV10": 5.29, "HSE06-D3(BJ)": 5.37, "rev-vdW-DF2": 5.16, "RPBE": 4.7, "ωB97M-V": 5.56}, {"member": "GaN, at a surface Ga atom, with one top atom in four uncovered", "r²SCAN+rVV10": 4.68, "HSE06-D3(BJ)": 4.76, "rev-vdW-DF2": 4.53, "RPBE": 4.09, "ωB97M-V": 4.81}, {"member": "InN, at a surface In atom, with one top atom in four uncovered", "r²SCAN+rVV10": 3.76, "HSE06-D3(BJ)": 3.8, "rev-vdW-DF2": 3.56, "RPBE": 3.27}], "agreement": {"margin": 0.03, "all methods but RPBE": {"on_each_member's_sign": {"agree": 4, "disagree": 0}, "on_each_pair's_order": {"agree": 6, "disagree": 0}}, "all methods": {"on_each_member's_sign": {"agree": 4, "disagree": 0}, "on_each_pair's_order": {"agree": 6, "disagree": 0}}, "HSE06-D3(BJ) against r²SCAN+rVV10": {"on_each_member's_sign": {"agree": 4, "disagree": 0}, "on_each_pair's_order": {"agree": 6, "disagree": 0}, "mean_difference": 0.0725, "mean_absolute_difference_as_percent_of_the_mean_size": 1.6, "mean_absolute_difference_in_changes_between_members_as_percent_of_their_mean_size": 3.1}, "rev-vdW-DF2 against r²SCAN+rVV10": {"on_each_member's_sign": {"agree": 4, "disagree": 0}, "on_each_pair's_order": {"agree": 6, "disagree": 0}, "mean_difference": -0.137, "mean_absolute_difference_as_percent_of_the_mean_size": 3.0, "mean_absolute_difference_in_changes_between_members_as_percent_of_their_mean_size": 8.6}, "ωB97M-V against r²SCAN+rVV10": {"on_each_member's_sign": {"agree": 3, "disagree": 0}, "on_each_pair's_order": {"agree": 3, "disagree": 0}, "mean_difference": 0.217, "mean_absolute_difference_as_percent_of_the_mean_size": 4.4, "mean_absolute_difference_in_changes_between_members_as_percent_of_their_mean_size": 23.0}, "RPBE against r²SCAN+rVV10": {"on_each_member's_sign": {"agree": 4, "disagree": 0}, "on_each_pair's_order": {"agree": 6, "disagree": 0}, "mean_difference": -0.568, "mean_absolute_difference_as_percent_of_the_mean_size": 12.2, "mean_absolute_difference_in_changes_between_members_as_percent_of_their_mean_size": 6.9}}}]}